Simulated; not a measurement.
{"formula": "BaRhIrZn", "space_group": "R3m", "property": "Bader charges", "method": {"name": "r²SCAN, with Bader's analysis of the density", "program": "our DFT code", "known_error": "In our tests on over 100 crystals, our DFT code's and VASP's mean charges of an element differed by 0.01 e in the median, and by about 0.3 e at most, in perchlorates, where our DFT code's match a calculation with all the electrons."}, "notes": ["A Bader charge is not an oxidation state: in a salt it's usually smaller, and in an alloy it also counts how the atoms share the space.", "Our own script averages the atoms' charges, and gives any maximum of the density on a bond between two like atoms of a non-metal or metalloid to those atoms.", "Electrons between the atoms, as in an electride, count as an atom's unless the density has a maximum there.", "The values leave out spin–orbit coupling.", "The remaining notes are on the crystal's structure and ground state.", "The magnetic orders were compared without spin–orbit coupling, which is strong on Rh, and can change which is lowest."], "caution": "The crystal's structure or ground state is in some doubt; see the notes after the results.", "structure": {"cell": {"a": 4.403, "c": 16.685}, "sites": [["Ba", "3a", 0, 0, 0], ["Rh", "3a", 0, 0, 0.1843], ["Ir", "3a", 0, 0, 0.5086], ["Zn", "3a", 0, 0, 0.8153]], "relaxed_in": "r²SCAN", "starting_structure": "a calculated one from the Alexandria database"}, "values": {"mean_charges_e": {"Ba": 1.29, "Rh": -0.54, "Ir": -0.91, "Zn": 0.15}, "mean_basin_volumes_Å3": {"Ba": 28.8, "Rh": 21.3, "Ir": 27.4, "Zn": 15.9}}, "ground_state": {"method": "r²SCAN", "program": "our DFT code", "energy_above_hull_meV_per_atom": 86, "magnetic_order": "ferromagnetic", "kind_of_order_is_decided_in_this_method": false}, "notes_on_the_results": {"notes": ["The remaining notes are on the crystal's structure and ground state.", "The magnetic order is undecided, since the lowest states are too close to rank with confidence. DFT often gives a metal weak moments that the real one lacks, so this one's may not be real."]}, "run_times": {"this_property": ["Our DFT code, r²SCAN single point with Bader charges (4 atoms, 2,704 k-points, spin-polarised): 60 s on 16 vCPUs (AMD EPYC)."]}}